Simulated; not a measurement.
{"formula": "Nb4SnC2As", "space_group": "P-6m2", "property": "orbital make-up of the electronic states", "method": {"name": "r²SCAN, with Löwdin's projections of the states", "program": "our DFT code", "known_error": "In our tests on 61 crystals, our DFT code and VASP agreed within 0.05 eV on a centre and 1 point on a share nine times in ten, but another choice of orbitals often changes a share by 10 to 60% of itself, and typically moves a centre by 0.1 eV, or by 0.3 for an early metal's d and 0.7 for a metal's p."}, "notes": ["Our DFT code projects the states on free atoms' orbitals, made orthogonal by Löwdin's method, and our own script averages over energy, so counts and shares are approximate.", "A shell's centre is the mean energy of the middle 80% of its filled states, over all its element's atoms, and its marks are the means around their 10% and 90% points. Its count includes its share of the bonds, so a formally empty shell has one too.", "Energies are from the Fermi level, and states are counted down to −17 eV. A shell may have gaps between its marks, so its centre is a mean and needn't be a level. Weight in a distant band can pull a mark far out, and the centre too.", "Densities of states are of both spins, and are converged to about 5%, except beside narrow peaks and in dips. Those at the Fermi level are averaged over about 0.1 eV, so beside a steep edge they take in its tail.", "The rest of the states lies in shells that aren't named, such as most elements' outer s, or in no orbital, as between the atoms. Most metals' empty p shells aren't projected on, so their neighbours' counts and shares take in part of that weight.", "These states are calculated without spin–orbit coupling, which would split Sn 5p.", "The remaining notes are on the crystal's structure and ground state.", "r²SCAN puts grey tin, the reference for Sn, about 0.1 eV per atom too far below white tin, the metal (against the real difference in Mehl et al., arXiv:2010.07168). So a metal's formation energy can be about 0.1 eV too high for each Sn atom, as our fit to measured intermetallics also finds, with a wide scatter. That changes its energy above the hull only where elemental Sn is a competing phase."], "values": {"filled_shells": {"Nb 4d": {"electrons_per_atom": 4.1, "centre_eV": -3.47, "lower_mark_eV": null, "upper_mark_eV": -0.7}, "Sn 5s": {"electrons_per_atom": 1.4, "centre_eV": -7.97, "lower_mark_eV": -10.3, "upper_mark_eV": -3.8}, "Sn 5p": {"electrons_per_atom": 2.7, "centre_eV": -3.54, "lower_mark_eV": null, "upper_mark_eV": -1.3}, "C 2p": {"electrons_per_atom": 3.2, "centre_eV": -4.67, "lower_mark_eV": -6.1, "upper_mark_eV": -3.1}, "As 4s": {"electrons_per_atom": 1.5, "centre_eV": -11.93, "lower_mark_eV": -13.2, "upper_mark_eV": -8.7}, "As 4p": {"electrons_per_atom": 3.6, "centre_eV": -4.02, "lower_mark_eV": -6.4, "upper_mark_eV": -1.6}}, "states_at_the_fermi_level_per_eV_per_atom": 0.46, "mean_states_per_eV_per_atom_in_ranges_from_the_fermi_level": {"−1.5 to 0 eV": 0.34, "−0.3 to 0 eV": 0.42, "0 to 0.3 eV": 0.39, "0 to 1.5 eV": 0.52}, "shares_at_the_fermi_level_percent": {"Nb 4d": 79, "Sn 5p": 7, "C 2p": 5, "As 4p": 4, "Sn 5s": 1, "As 4s": 1, "the rest": 3}, "states_at_the_fermi_level_per_eV_per_atom_of_its_element": {"Nb 4d": 0.74, "Sn 5s": 0.044, "Sn 5p": 0.25, "C 2p": 0.098, "As 4s": 0.02, "As 4p": 0.15}}, "structure": {"cell": {"a": 3.305, "c": 12.823}, "sites": [["Nb", "2g", 0, 0, 0.3557], ["Nb", "2h", "1/3", "2/3", 0.1793], ["Sn", "1a", 0, 0, 0], ["C", "2i", "2/3", "1/3", 0.2647], ["As", "1d", "1/3", "2/3", 0.5]], "relaxed_in": "r²SCAN", "starting_structure": "a calculated one from the Open Quantum Materials Database"}, "ground_state": {"method": "r²SCAN", "program": "our DFT code", "energy_above_hull_meV_per_atom": 5, "magnetic_order": "none"}, "notes_on_the_results": {"notes": ["Part of Nb 4d lies far down, among the s bands, which pull its lower mark down to −8.4 eV, so that isn't given as a value.", "Part of Sn 5p lies far down, among the s bands, which pull its lower mark down to −7.7 eV, so that isn't given as a value.", "Within 1.5 eV of the Fermi level the density of states, per eV and atom and averaged over about 0.1 eV, is highest (0.72) at the upper end of that range. Within 1.5 eV of the Fermi level it is lowest (0.21) at −1.15 eV."]}, "run_times": {"this_property": ["Our DFT code, r²SCAN single point with density of states (8 atoms, 432 k-points, 2,645-point k-mesh for the density of states): 54 s on 4 vCPUs (AMD EPYC)."]}}